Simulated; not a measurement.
{"formula": "Ru2TiSi", "space_group": "Fm-3m", "property": "relaxed structure and ground state", "method": {"name": "optB86b-vdW", "program": "VASP 6.6.1", "in_general": "The crystal is relaxed with density functional theory in VASP, a plane-wave PAW code, using optB86b-vdW, a nonlocal van der Waals functional, with spin. DFT starts from a learned potential's guess (PET-MAD or PET-OMat) where that lies near the starting structure, and from the starting structure too where the guess goes far. A few collinear magnetic orders are tried wherever a moment survives, and the relaxation keeps the starting symmetry unless such an order lowers it. All this is at 0 K, for perfectly ordered crystals, without zero-point energy, spin–orbit coupling or a Hubbard U. VASP gives the energies, forces and stresses, and our own optimiser moves the atoms and the cell, with the stress corrected for the finite cutoff."}, "structure": {"cell": {"a": 5.97}, "sites": [["Ru", "8c", 0.25, 0.25, 0.25], ["Ti", "4a", 0, 0, 0], ["Si", "4b", 0.5, 0.5, 0.5]], "relaxed_in": "optB86b-vdW", "starting_structure": "a calculated one from the Materials Cloud three-dimensional crystals database, as copied in the data set Massive Atomic Diversity", "before_relaxation": {"space_group": "Fm-3m", "cell": {"a": 5.933}, "sites": [["Ru", "8c", 0.25, 0.25, 0.25], ["Ti", "4a", 0, 0, 0], ["Si", "4b", 0.5, 0.5, 0.5]]}}, "values": {"volume_Å3_per_atom": 13.3, "density_g_per_cm3": 8.68, "formation_energy_eV_per_atom": -0.873, "band_gap_eV": 0.0, "magnetic_order": "none"}, "notes_on_the_results": {"notes": ["Relaxed Ru₂TiSi: space group Fm-3m, 4 atoms in the primitive cell, 13.30 Å³ per atom, 8.68 g/cm³", "Neighbours: Ru has 4 Si at 2.58 Å, 4 Ti at 2.58 Å and 6 Ru at 2.98 Å. Ti has 8 Ru at 2.58 Å and 6 Si at 2.98 Å. Si has 8 Ru at 2.58 Å and 6 Ti at 2.98 Å.", "Formation energy: −0.873 eV per atom, from hcp Ru (space group P6_3/mmc), ω-Ti (space group P6/mmm; optB86b-vdW puts this form 11 meV per atom lower than hcp Ti) and Si (space group Fd-3m).", "Magnetism: no moments. No lower state came from starting with parallel spins.", "Band gap (optB86b-vdW): none, as the valence and conduction bands overlap, by at least 0.09 eV. The density of states at the Fermi level, averaged over about 0.1 eV, is 0.02 per eV per atom."]}, "run_times": {"this_calculation": ["The learned potential PET-MAD, first guess at the structure, which DFT may not use (4 atoms): 12 s on 4 vCPUs (Intel Xeon).", "VASP, optB86b-vdW single point, 3 runs (4 atoms, light settings): from 20 s (432 k-points) to 26 s (432 k-points, spin-polarised) on 16 vCPUs, summing to 71 s.", "The learned potential PET-OMat, finite-difference Hessian to precondition DFT's relaxation, 3 runs (4 atoms): 13 to 14 s each on 4 vCPUs (AMD EPYC), summing to 41 s.", "VASP, optB86b-vdW relaxation, 3 runs (4 atoms, 3 steps): from 56 s (6×6×6 k-mesh) to 2.3 min (13×13×13 k-mesh) on 16 vCPUs, summing to 4.3 min.", "VASP, optB86b-vdW single point with band energies (4 atoms, 1,024 k-points, bands at 328 k-points): 84 s on 16 vCPUs (Intel Xeon).", "Together these used 1.9 vCPU-hours."]}}